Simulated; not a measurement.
{"formula": "YPdCuSn", "space_group": "F-43m", "property": "orbital make-up of the electronic states", "method": {"name": "r²SCAN, with Löwdin's projections of the states", "program": "our DFT code", "known_error": "In our tests on 61 crystals, our DFT code and VASP agreed within 0.05 eV on a centre and 1 point on a share nine times in ten, but another choice of orbitals often changes a share by 10 to 60% of itself, and typically moves a centre by 0.1 eV, or by 0.3 for an early metal's d and 0.7 for a metal's p."}, "notes": ["Our DFT code projects the states on free atoms' orbitals, made orthogonal by Löwdin's method, and our own script averages over energy, so counts and shares are approximate.", "A shell's centre is the mean energy of the middle 80% of its filled states, over all its element's atoms, and its marks are the means around their 10% and 90% points. Its count includes its share of the bonds, so a formally empty shell has one too.", "Energies are from the Fermi level, and states are counted down to −12 eV, or −17 for Y 4d, Sn 5s and Sn 5p. A shell may have gaps between its marks, so its centre is a mean and needn't be a level. Weight in a distant band can pull a mark far out, and the centre too.", "Densities of states are of both spins, and are converged to about 5%, except beside narrow peaks and in dips. Those at the Fermi level are averaged over about 0.1 eV, so beside a steep edge they take in its tail.", "The rest of the states lies in shells that aren't named, such as most elements' outer s, or in no orbital, as between the atoms. Most metals' empty p shells aren't projected on, so their neighbours' counts and shares take in part of that weight.", "The d shell of Y is wide enough to take in part of the neighbours' states, so its weight in the filled states and at the Fermi level can be too high.", "These states are calculated without spin–orbit coupling, which would split Sn 5p."], "structure": {"cell": {"a": 6.683}, "sites": [["Y", "4a", 0, 0, 0], ["Pd", "4c", 0.25, 0.25, 0.25], ["Cu", "4d", 0.75, 0.75, 0.75], ["Sn", "4b", 0.5, 0.5, 0.5]], "relaxed_in": "r²SCAN", "starting_structure": "a calculated one from the Open Quantum Materials Database"}, "values": {"filled_shells": {"Y 4d": {"electrons_per_atom": 2.3, "centre_eV": -2.65, "lower_mark_eV": -6.3, "upper_mark_eV": -0.4}, "Pd 4d": {"electrons_per_atom": 9.3, "centre_eV": -3.24, "lower_mark_eV": -4.4, "upper_mark_eV": -1.8}, "Cu 3d": {"electrons_per_atom": 9.8, "centre_eV": -3.11, "lower_mark_eV": -3.8, "upper_mark_eV": -2.3}, "Sn 5s": {"electrons_per_atom": 1.3, "centre_eV": -7.98, "lower_mark_eV": -9.0, "upper_mark_eV": -2.9}, "Sn 5p": {"electrons_per_atom": 3.1, "centre_eV": -3.08, "lower_mark_eV": -5.3, "upper_mark_eV": -0.6}}, "states_at_the_fermi_level_per_eV_per_atom": 0.32, "mean_states_per_eV_per_atom_in_ranges_from_the_fermi_level": {"−1.5 to 0 eV": 0.52, "−0.3 to 0 eV": 0.38, "0 to 0.3 eV": 0.26, "0 to 1.5 eV": 0.29}, "shares_at_the_fermi_level_percent": {"Y 4d": 45, "Sn 5p": 21, "Pd 4d": 13, "Cu 3d": 7, "Sn 5s": 2, "the rest": 13}, "states_at_the_fermi_level_per_eV_per_atom_of_its_element": {"Y 4d": 0.57, "Pd 4d": 0.17, "Cu 3d": 0.088, "Sn 5s": 0.021, "Sn 5p": 0.27}}, "ground_state": {"method": "r²SCAN", "program": "our DFT code", "energy_above_hull_meV_per_atom": 105, "magnetic_order": "none"}, "notes_on_the_results": {"notes": ["Within 1.5 eV of the Fermi level the density of states, per eV and atom and averaged over about 0.1 eV, is highest (0.74) at the lower end of that range. Within 1.5 eV of the Fermi level it is lowest (0.18) at +0.50 eV."]}, "run_times": {"this_property": ["Our DFT code, r²SCAN single point with density of states (4 atoms, 9×9×9 k-mesh, 17×17×17 k-mesh for the density of states): 17 s on 4 vCPUs (AMD EPYC)."]}}